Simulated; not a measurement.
{"formula": "Pd(NO3)2", "space_group": "P2_1/c", "property": "point defect", "of": {"defect": "Cl on O's site", "site": ["O", "4e", 0.031, 0.1935, 0.2099]}, "method": {"name": "DD-RSH-CAM supercell at one k-point, with the atoms held where r²SCAN+rVV10 left them after a search in PBEsol, and corrected for its size", "program": "VASP 6.6.1, with our DFT code for the band gap and the permittivities, and pydefect 0.10.1 for the correction", "known_error": "Seventeen donors' levels were 0.19 eV from measured ones on average, but the six deeper than 0.1 eV were 0.4 off and the worst 1.7."}, "notes": ["Charges from +1 to −1 were calculated, in a supercell of 72 atoms whose images lie 10.1 Å apart. There, at one mean-value k-point, away from Γ, VASP relaxed 13 defect structures with PBEsol, and then, with r²SCAN+rVV10, the best at each charge that the defect held. A relaxation stops, often at its first step in the second functional, once it is predicted to gain under 4 meV more in the first or 8 meV in the second, and that gain is counted. One that runs out of steps may have up to 50 meV left. The size correction (after Kumagai and Oba) uses a static permittivity of 3.7 to 6.5 by axis. Of three sites it is on the one that is lowest at a charge of +1, by 0.27 and 0.28 eV in PBEsol. Its other charges were started only there, and on another site its levels may differ.", "VASP then ran DD-RSH-CAM on three of the defect's structures and on the perfect cell, with the atoms held. Those are the states that were stable in r²SCAN or might become so, and the hybrid hasn't tested any other charge. The valence-band top is the perfect cell's highest level, moved by r²SCAN's step from its k-point to the true top, and the gap of 6.0 eV is DD-RSH-CAM's by our DFT code. DD-RSH-CAM's share of exact exchange falls from 100% at short range to 26% at long range, which is the inverse of the crystal's electronic permittivity, and is half way between at 0.4 Å. Where a band edge is made of d levels whose shell isn't full, DD-RSH-CAM's gap can be far too wide: by 1 to 3 eV in the monoxides from MnO to NiO (Liu et al., 2020, J. Phys.: Condens. Matter 32, 015502). In our tests it is 0.7 eV too wide in TiO₂, whose shell is empty, and in LiCoO₂, whose cobalt has no moment, it is 6.5 eV where HSE06 gives 4.2.", "Only the nearest neighbours are listed, so longer bonds may be left out.", "The remaining notes are on the crystal's structure and ground state.", "In our tests on compounds of Rh, Ir, Pd, Pt or Au with oxygen or a halogen, the gap in r²SCAN+rVV10 was typically 30 to 50% narrower than HSE06's, which may itself be too wide."], "caution": "Some of these results are doubtful; see the notes after them.", "structure": {"cell": {"a": 4.61, "b": 5.93, "c": 8.138, "beta": 108.53}, "sites": [["Pd", "2a", 0, 0, 0], ["N", "4e", 0.2939, 0.1848, 0.328], ["O", "4e", 0.031, 0.1935, 0.2099], ["O", "4e", 0.3315, 0.1919, 0.9614], ["O", "4e", 0.5015, 0.0684, 0.3171]], "relaxed_in": "r²SCAN+rVV10", "starting_structure": "a calculated one from the Materials Project"}, "values": {"host_band_gap_eV": 6.0, "stable_charges": [1, 0, -1], "transition_levels": [{"charges": "+1/0", "above_valence_band_eV": 2.09, "below_conduction_band_eV": 3.91}, {"charges": "0/-1", "above_valence_band_eV": 3.55, "below_conduction_band_eV": 2.46}]}, "ground_state": {"method": "r²SCAN+rVV10", "program": "our DFT code", "energy_above_hull_meV_per_atom": 0, "magnetic_order": "none"}, "notes_on_the_results": {"notes": ["As the Fermi level rises through the gap, the defect's charge goes from +1 to 0, then −1. (+1/0) lies 2.09 eV above the valence-band top and 3.91 eV below the conduction-band bottom. (0/−1) lies 3.55 eV above the valence-band top and 2.46 eV below the conduction-band bottom.", "Counting from the valence-band top, the study from r²SCAN+rVV10's energies, in HSE06's gap of 3.5 eV, has (+1/0) at 0.87 eV; (0/−1) at 2.25 eV. That puts (+1/0) 2.67 eV and (0/−1) 1.29 eV below HSE06's conduction-band bottom.", "At a charge of +1, it has 1 N at 1.91 Å and 1 Pd at 2.21 Å, where O had 1 N at 1.29 Å and 1 Pd at 2.02 Å, and lies 0.3 Å off the site. At a charge of 0, with one unpaired electron and 94% of the atoms' spin on one N, one Cl and two O, it has 1 Pd at 2.21 Å and 1 N at 2.32 Å, where O had 1 N at 1.29 Å and 1 Pd at 2.02 Å, and lies 0.4 Å off the site, and one N atom has moved 0.7 Å away from the defect's site. At a charge of −1, it has 1 Pd at 2.22 Å and 1 N at 2.61 Å, where O had 1 N at 1.29 Å and 1 Pd at 2.02 Å, and lies 0.4 Å off the site, and one N atom has moved 1.0 Å away from the defect's site.", "At a charge of 0, DD-RSH-CAM leaves a force of 2.7 eV/Å, net of any in the perfect cell, on an atom, so that state might gain up to some tenths of an eV by relaxing."]}, "run_times": {"this_property": ["Our DFT code, r²SCAN DFPT permittivity and Born charges with their ground state (18 atoms, 72 k-points, further k-points of its own for the field's response): 14 s on 16 vCPUs (AMD EPYC).", "Our DFT code, RPA@r²SCAN dielectric matrix at one q-point with its ground state (18 atoms, 2 k-points, 880 empty bands, 150 eV screening cutoff): 17 s on 16 vCPUs (AMD EPYC).", "Our DFT code, DD-RSH-CAM single point (18 atoms, 54 k-points): 76 s on 16 vCPUs (AMD EPYC).", "Our DFT code, DD-RSH-CAM's screened stand-in single point with band energies (18 atoms, 54 k-points, bands at 1 k-point): 1.9 min on 16 vCPUs (AMD EPYC).", "Our DFT code, r²SCAN single point (18 atoms, 54 k-points): 7 s on 4 vCPUs (AMD EPYC).", "Our DFT code, r²SCAN single point (18 atoms, 200 k-points): 8 s on 16 vCPUs (AMD EPYC).", "Our DFT code, r²SCAN single point with band energies (18 atoms, 54 k-points, bands at 101 k-points): 7 s on 16 vCPUs (AMD EPYC).", "Our DFT code, r²SCAN single point with band energies, 2 runs (18 atoms): 6 s (54 k-points, bands at 11 k-points) and 11 s (96 k-points, bands at 4 k-points) on 4 vCPUs (AMD EPYC).", "Our DFT code, HSE06 single point with band energies (18 atoms, 54 k-points, bands at 1 k-point): 55 s on 16 vCPUs (AMD EPYC).", "Our DFT code, r²SCAN DFPT Γ-point phonons, permittivity and Born charges with their ground state (18 atoms, 72 k-points, further k-points of its own for the field's response): 49 s on 16 vCPUs (AMD EPYC).", "pydefect, finite-size charge corrections, 14 runs: 2 to 3 s each on 4 vCPUs (AMD EPYC), summing to 32 s.", "Its runs, timed or not, include those on the perfect crystal, and the semilocal search for the defect's structures."]}}